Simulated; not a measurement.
{"formula": "Y2PdSi2", "space_group": "C2/m", "property": "surface energy and work function", "of": {"face": "(0 0 1)", "terminations": ["Y, with Pd at 0.32 Å beneath it as cut", "Si, with Y at 0.10 Å beneath it as cut"]}, "method": {"name": "r²SCAN on a slab", "program": "dft", "known_error": "In our r²SCAN tests on four faces of Fe and Ni, work functions were 0.25 to 1.0 eV too low, and Fe's mean surface energy matched measurement; other magnets' are untested."}, "notes": ["The slab was started in the crystal's magnetic order, and no other was tried at the face.", "The surface stress is rough: in our test on one face of a metal, it went from 0.8 to 1.9 N/m with the mesh and the thickness.", "The cut breaks 13.4 Y–Si (2.95 to 2.99 Å), 13.4 Y–Y (3.57 to 3.68 Å), 9.0 Y–Pd (3.22 Å) and 4.5 Pd–Si (2.57 Å) bonds per nm², for the two new faces together.", "The slab's two sides differ, so its energy and stress are their means, and any pair of numbers is in the order of the terminations.", "The slab is bare and stoichiometric. A learned potential (PET-OMat) chose its cut and starting positions, from which r²SCAN relaxed it, with its middle held. A reconstruction may have been missed, and no other thickness was tried.", "The remaining notes are on the crystal's structure and ground state.", "r²SCAN can give a metal moments that are too large, or that the real one lacks, and can choose the wrong order."], "values": {"mean_surface_energy_J_per_m2": 1.27, "work_function_eV": [2.69, 3.12], "mean_tensile_surface_stress_averaged_over_directions_N_per_m": 1.4, "outer_atoms_move_out_from_slab_middle_A": [{"Y": -0.07}, {"Si": -0.06}]}, "structure": {"cell": {"a": 10.5, "b": 4.253, "c": 10.155, "beta": 118.2}, "sites": [["Y", "4i", 0.0041, 0, 0.3239], ["Y", "4i", 0.188, 0, 0.1044], ["Pd", "4i", 0.2724, 0, 0.6403], ["Si", "4i", 0.3666, 0, 0.4374], ["Si", "4i", 0.4869, 0, 0.1154]], "relaxed_in": "r²SCAN", "starting_structure": "a calculated one from the Alexandria database", "slab": {"atoms": 20, "thickness_A": 17.9, "surface_cell": {"a": 4.25, "b": 5.66, "gamma": 67.9}}}, "ground_state": {"method": "r²SCAN", "program": "dft", "energy_above_hull_meV_per_atom": 5, "magnetic_order": "ferromagnetic"}, "run_times": {"this_property": ["The learned potential PET-OMat, first guess at the structure, which DFT may not use (10 atoms): 13 s on 4 vCPUs (AMD EPYC).", "The learned potential PET-OMat, screening and relaxations of candidate slabs, 3 runs (at most 96 atoms): from 21 s (1 face) to 6.5 min (14 faces) on 16 vCPUs, summing to 7.3 min.", "r²SCAN relaxation in a fixed cell, 3 runs (spin-polarised, cell with vacuum): from 2.0 min (20 atoms, 36 k-points, 7 steps) to 3.8 min (50 atoms, 16 k-points, 6 steps) on 16 vCPUs (Intel Xeon), summing to 7.9 min.", "r²SCAN single point, 6 runs (spin-polarised): from 1.7 min (10 atoms, 1,014 k-points) to 3.6 min (50 atoms, 36 k-points, cell with vacuum) on 16 vCPUs (Intel Xeon), summing to 16 min.", "Together these used 8.4 vCPU-hours.", "These runs were for 3 cuts of its faces together."]}}